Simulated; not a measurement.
{"formula": "Zr3Ag4Zn2", "space_group": "Cccm", "property": "relaxed structure and formation energy", "method": {"name": "r²SCAN", "program": "dft", "known_error": "On alloys and other crystals with few anions or none in our tests, it missed measured formation enthalpies by 0.05 eV per atom and volumes by 1.5% on average. Its competing phases and elements may have used any of our builds. Put on one zero, their energies agreed within 0.13 meV per atom in nine of ten, but about one magnetic run in fifty ended in another state."}, "notes": ["A learned potential took the relaxation's first steps, and DFT finished it. No distortion of lower symmetry was looked for, except any that an order of spins or orbitals brings, so the crystal may be unstable against one.", "The hull is built from a list of measured and predicted phases of these elements, in the same method. Most of those were relaxed by a learned potential and then loosely by DFT, which in a few left the potential's cell as it was.", "In our tests the cohesive energies of 22 transition metals missed by 0.4 eV per atom on average, and a compound carries its elements' errors in proportion.", "The states at the Fermi level are averaged over about 0.1 eV.", "A label such as Zr1 counts that element's sites, in the structure's order.", "The formation energy is relative to ω-Zr (lower in r²SCAN than its usual form), fcc Ag and hcp Zn.", "Our list of phases has no other structure of this formula, so none was compared."], "structure": {"cell": {"a": 8.111, "b": 14.082, "c": 5.641}, "sites": [["Zr", "4a", 0, 0, 0.25], ["Zr", "8h", 0, 0.3344, 0.25], ["Ag", "8l", 0.1591, 0.1668, 0], ["Ag", "8l", 0.1707, 0.5039, 0], ["Zn", "8l", 0.17, 0.8294, 0]], "relaxed_in": "r²SCAN", "before_relaxation": {"source": "a calculated one from the Alexandria database", "space_group": "Cccm", "cell": {"a": 8.195, "b": 14.234, "c": 5.669}, "sites": [["Zr", "4a", 0, 0, 0.25], ["Zr", "8h", 0, 0.3346, 0.25], ["Ag", "8l", 0.1592, 0.1668, 0], ["Ag", "8l", 0.1706, 0.5039, 0], ["Zn", "8l", 0.17, 0.8296, 0]]}}, "values": {"formation_energy_eV_per_atom": -0.156, "energy_above_hull_meV_per_atom": 24, "cohesive_energy_eV_per_atom": 3.65, "band_gap_eV": 0.0, "states_at_fermi_level_per_eV_per_atom": 0.33, "unenhanced_sommerfeld_coefficient_mJ_per_K2_per_mol_of_atoms": 0.78, "density_g_per_cm3": 8.62, "volume_Å3_per_atom": 17.9, "magnetic_order": "none", "dimensions_of_bonding": 3, "is_polar": false, "nearest_neighbours_Å": {"Zn–Zn": 2.59, "Ag–Zn": 2.67, "Zr–Zr": 2.82}, "neighbours": {"Zr1": "2 Zr at 2.82 Å, 8 Ag (4 at 3.02 and 4 at 3.03 Å) and 4 Zn at 3.11 Å", "Zr2": "2 Zr at 2.82 Å, 8 Ag (2 at 3.01, 2 at 3.04 and 4 at 3.10 Å) and 4 Zn (2 at 3.03 and 2 at 3.04 Å)", "Ag1": "3 Zn (1 at 2.67 and 2 at 2.82 Å), 2 Ag at 2.77 Å and 6 Zr (2 at 3.03, 2 at 3.04 and 2 at 3.10 Å)", "Ag2": "1 Zn at 2.68 Å, 4 Ag (2 at 2.77 and 2 at 2.82 Å) and 6 Zr (2 at 3.01, 2 at 3.02 and 2 at 3.10 Å)", "Zn": "1 Zn at 2.59 Å, 4 Ag (1 at 2.67, 1 at 2.68 and 2 at 2.82 Å) and 6 Zr (2 at 3.03, 2 at 3.04 and 2 at 3.11 Å)"}, "lowest_mixture_of_other_formulas": [{"formula": "ZrAg", "space_group": "P4/nmm", "share_of_atoms": 0.444, "formation_energy_eV_per_atom": -0.123, "structure_is_from": "the Materials Project"}, {"formula": "ZrZn2", "space_group": "Fd-3m", "share_of_atoms": 0.333, "formation_energy_eV_per_atom": -0.374, "structure_is_from": "the Materials Project"}, {"formula": "Ag", "share_of_atoms": 0.222}], "energy_above_that_mixture_meV_per_atom": 24}, "notes_on_the_results": {"notes": ["The relaxed crystal is itself among the listed phases, one from Alexandria.", "No lower state came from starting with parallel spins."]}, "run_times": {"relaxation_and_ground_state": ["The learned potential PET-MAD, first guess at the structure, which DFT may not use (18 atoms): 10 s on 4 vCPUs (Intel Xeon).", "r²SCAN single point, 4 runs (18 atoms): from 18 s (36 k-points, spin-polarised) to 71 s (280 k-points) on 4 vCPUs, summing to 2.1 min.", "r²SCAN single point (18 atoms, 120 k-points, spin-polarised, light settings): 9 s on 16 vCPUs (AMD EPYC).", "r²SCAN relaxation (18 atoms, 120 k-points, 6 steps): 1.7 min on 4 vCPUs (Intel Xeon Platinum 8175M).", "r²SCAN relaxation (18 atoms, 280 k-points, 4 steps): 4 s on one H100 GPU.", "r²SCAN single point with band energies (18 atoms, 175 k-points, bands at 137 k-points): 2.8 min on 4 vCPUs (AMD EPYC 7R43).", "Together these used 30 vCPU-minutes and 4 s of an H100."]}}